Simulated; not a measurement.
{"formula": "DyAgSe2", "space_group": "P2_12_12_1", "property": "Bader charges", "method": {"name": "r²SCAN, with Bader's analysis of the density", "program": "our DFT code", "known_error": "In our tests on ten compounds of lanthanides with 4f in the core, our DFT code's charge on the lanthanide was 0.03 to 0.08 e higher than VASP's, and no other element's differed by more."}, "notes": ["A Bader charge is not an oxidation state: in a salt it's usually smaller, and in an alloy it also counts how the atoms share the space.", "Our own script averages the atoms' charges, and gives any maximum of the density on a bond between two like atoms of a non-metal or metalloid to those atoms.", "The remaining notes are on the crystal's structure and ground state.", "A real form can lie above another if it is made at high pressure or temperature. DFT can also misrank two forms, as r²SCAN puts rutile above anatase, and hcp Co above bcc.", "Dy is calculated as trivalent, with its 4f electrons held in the core, so their moment and levels are left out. Its PAW file is pslibrary's, regenerated with an added f projector that was set by agreement with VASP.", "r²SCAN puts Cu's and Ag's filled d levels too high, so such a compound's gap is typically 0.6 to 1.1 eV too narrow, and can close."], "values": {"mean_charges_e": {"Ag": 0.33, "Dy": 1.89, "Se": -1.11}, "mean_basin_volumes_Å3": {"Ag": 21.7, "Dy": 16.3, "Se": 30.6}}, "structure": {"cell": {"a": 4.233, "b": 6.807, "c": 13.758}, "sites": [["Ag", "4a", 0.0056, 0.2061, 0.3739], ["Dy", "4a", 0.2268, 0.7058, 0.3724], ["Se", "4a", 0.2276, 0.5893, 0.7261], ["Se", "4a", 0.2328, 0.9906, 0.526]], "relaxed_in": "r²SCAN", "starting_structure": "a calculated one from the Materials Project"}, "ground_state": {"method": "r²SCAN", "program": "our DFT code", "energy_above_hull_meV_per_atom": 10, "magnetic_order_without_4f_moments": "none"}, "notes_on_the_results": {"notes": ["The remaining notes are on the crystal's structure and ground state.", "The crystal lies 10 meV per atom above another structure of this formula, one built by analogy with a form of DyAgTe₂, in space group P-42_1m."]}, "run_times": {"this_property": ["Our DFT code, r²SCAN single point with Bader charges (16 atoms, 96 k-points): 77 s on 4 vCPUs (AMD EPYC)."]}}